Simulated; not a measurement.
{"material": "K(110) on Hf-ended SrHfO₃(101) (orthorhombic perovskite structure)", "family": "metal films on oxides and halides", "design": {"metal": "K(110)", "substrate": "SrHfO3(101):Hf"}, "interface": "K(110) on Hf-ended SrHfO₃(101) (orthorhombic perovskite structure)", "metal_structure": "bcc", "model": "A clean film on a clean face, at 0 K. It is strained to a common cell with at least six of its atoms to a layer, and never to a smaller one or a multiple of that, even where the two lattices match, so it usually meets the face at many different sites. The work of adhesion is the work to part them, or twice the metal's surface energy if that is less. The contact angle follows from it by the Young–Dupré equation.", "method": "r²SCAN+rVV10 with PAW at 450 eV, in the DFT code. The learned potential PET-MAD searched for the face's reconstruction and the film's placing, and DFT relaxed the lowest that it found, with the ceramic's lower half held and the film's outer layers rigid. There is no dipole correction. Each material's crystal and surface energy, and an insulator's band edges, were calculated once beforehand, and aren't among this design's timed runs.", "check_against_measurements": {"summary": "The work of adhesion was compared with published wetting, mostly read at second hand (Harding 1970, Ogino 1973, Li 1992, Gladkikh 2015, and others). Nearly all is of liquid drops, whose works were divided by 0.78, the median ratio of the liquids' measured tensions to the calculated surface energies. On 46 pairs, changes were 0.73 J/m² off, against 0.84 for predicting none, but changes of substrate alone were no better than predicting none, and Fe, Co and Ni on silica came out about 1 J/m² too low. So the least change is supported only for a change of metal. A single contact angle, fitted to all pairs, does better, at 0.60. Pairs that reacted in the laboratory were left out, though some are allowed here, such as Ti on MgO. The angle was not scored, and the height and the barrier are unchecked. Three pairs that were found later, on Y₂O₃ and BaTiO₃, were missed by 0.4 to 0.6 J/m², and leave those figures nearly as they are. Only 16 of the listed crystals were compared, so the rest are unchecked, as are films of Sb, Bi and compounds.", "properties": {"work of adhesion": {"bar": "missed, with an error in a change of 0.73 J/m² where at most 0.45 was allowed, and 73% of signs right where 80% were needed", "least_change_taken_as_resolved": "0.8 J/m²"}}, "failed": {"a work of adhesion's change between two substrates": "an error in a change of 0.68 J/m², against a bar of 0.45 and 0.60 for predicting no change"}}, "warnings": ["This face's ending names its highest atoms, or an ionic crystal's highest cation, which needn't make up its whole outer plane.", "To fit the cell, the film is strained by over 7% in one direction, far more than a thick film would hold. The work to part is that strained film's, while the metal's surface energy, which sets the contact angle and caps the work of adhesion, is the unstrained one.", "A barrier below about 1 eV may be no barrier at all, since r²SCAN's Fermi level stops near its own conduction edge, which lies up to 0.8 eV below HSE06's."], "caution": "Some of these results are doubtful; see the notes after them.", "work_of_adhesion_J_per_m2": 0.26, "work_to_part_J_per_m2": 0.69, "work_to_part_before_sides_relax_J_per_m2": 0.84, "work_to_part_by_PET_MAD_J_per_m2": 0.59, "given_back_as_sides_relax_J_per_m2": {"film": 0.08, "ceramic": 0.08}, "contact_angle_degrees": 0, "metal_surface_energy_J_per_m2": 0.13, "ceramic_surface_energy_mean_of_both_faces_J_per_m2": 1.5, "first_layer_above_highest_ceramic_atom_angstrom": 1.9, "first_layer_to_nearest_ceramic_atom": {"K–O": {"least_angstrom": 2.72, "mean_angstrom": 2.76, "film_atoms": 7, "film_atoms_near_the_least": 7, "near_means_within_angstrom": 0.35}, "K–Hf": {"least_angstrom": 3.59, "mean_angstrom": 3.63, "film_atoms": 7, "film_atoms_near_the_least": 7, "near_means_within_angstrom": 0.35}, "K–Sr": {"least_angstrom": 4.1, "mean_angstrom": 4.27, "film_atoms": 7, "film_atoms_near_the_least": 7, "near_means_within_angstrom": 0.35}}, "in_the_top_angstrom_of_a_cell_of_the_bare_face": "8 O and 4 Hf", "area_angstrom2": 132.8, "film_principal_strains": [0.0482, -0.0895], "angle_as_laid_between_film_shortest_in_plane_bond_and_face_shortest_repeat_degrees": 14.1, "k_mesh": [3, 2, 1], "electron_barrier_with_HSE06_edges_eV": 0.88, "ceramic_HSE06_gap_on_its_mesh_eV": 5.88, "barrier_range_over_the_middle_atoms_eV": 0.19, "barrier_definition": "The bulk's HSE06 conduction edge, lined up on the electrostatic potential at the slab's middle atoms, less the slab's r²SCAN+rVV10 Fermi level. The range is the span of those atoms' line-ups. That span is between single sites of a thin, relaxed slab, and isn't the mean's error. In 173 test designs the innermost atoms alone moved the mean by at most about 0.25 eV.", "bulk_HSE06_and_r2SCAN_edges_seconds_on_16_CPUs": 79, "crystals": ["SrHfO₃ is indexed in Pnma, with a = 5.781 Å, b = 8.139 Å, c = 5.754 Å, as DFT relaxed it. It started from the Materials Project's entry mp-3378, which PET-MAD relaxed first."], "structure_relaxed_by_PET_MAD": {"cell_angstrom": [[8.156, 0.0, 0.0], [0.0, 16.279, 0.0], [0.0, 0.0, 35.018]], "elements": ["O", "O", "O", "O", "O", "O", "O", "O", "Hf", "Hf", "Hf", "Hf", "Hf", "Hf", "Hf", "Hf", "O", "O", "O", "O", "O", "O", "O", "O", "Sr", "Sr", "Sr", "Sr", "O", "O", "O", "O", "O", "O", "O", "O", "Sr", "Sr", "Sr", "Sr", "O", "O", "O", "O", "O", "O", "O", "O", "Hf", "Hf", "Hf", "Hf", "Hf", "Hf", "Hf", "Hf", "O", "O", "O", "O", "O", "O", "O", "O", "Sr", "Sr", "Sr", "Sr", "O", "O", "O", "O", "O", "O", "O", "O", "Sr", "Sr", "Sr", "Sr", "O", "O", "O", "O", "O", "O", "O", "O", "Hf", "Hf", "Hf", "Hf", "Hf", "Hf", "Hf", "Hf", "O", "O", "O", "O", "O", "O", "O", "O", "Sr", "Sr", "Sr", "Sr", "O", "O", "O", "O", "O", "O", "O", "O", "Sr", "Sr", "Sr", "Sr", "K", "K", "K", "K", "K", "K", "K", "K", "K", "K", "K", "K", "K", "K", "K", "K", "K", "K", "K", "K", "K", "K", "K", "K", "K", "K", "K", "K"], "positions_angstrom": [[2.067, 6.091, 16.149], [2.05, 14.252, 16.152], [4.12, 4.02, 16.143], [4.112, 12.14, 16.061], [4.115, 0.046, 16.136], [4.118, 8.205, 16.061], [6.218, 2.033, 15.887], [6.282, 10.171, 16.093], [2.118, 8.081, 15.647], [2.13, 16.231, 15.622], [6.13, 8.174, 15.639], [6.116, 0.022, 15.621], [6.117, 4.043, 15.619], [6.127, 12.17, 15.645], [2.137, 4.111, 15.619], [2.11, 12.266, 15.648], [6.1, 6.113, 15.618], [6.097, 14.232, 15.647], [0.044, 8.078, 15.508], [0.043, 16.207, 15.476], [0.047, 4.14, 15.485], [0.039, 12.259, 15.497], [2.097, 2.033, 15.429], [2.048, 10.172, 15.504], [4.084, 2.029, 13.688], [4.044, 10.174, 13.738], [0.031, 2.035, 13.848], [0.036, 10.173, 13.822], [2.372, 4.391, 13.707], [2.33, 12.514, 13.716], [2.33, 7.832, 13.715], [2.37, 15.954, 13.709], [5.824, 0.185, 13.701], [5.884, 8.418, 13.712], [5.824, 3.875, 13.701], [5.874, 11.939, 13.716], [0.118, 6.108, 13.692], [0.119, 14.235, 13.691], [4.252, 6.123, 13.549], [4.249, 14.224, 13.548], [6.373, 6.111, 12.032], [6.372, 14.236, 12.029], [0.041, 3.8, 11.955], [0.042, 11.928, 11.938], [0.041, 0.267, 11.956], [0.043, 8.418, 11.936], [2.365, 2.034, 11.914], [2.371, 10.174, 11.919], [6.184, 8.129, 11.581], [6.183, 16.254, 11.581], [2.067, 8.136, 11.587], [2.068, 16.274, 11.584], [2.068, 4.073, 11.583], [2.067, 12.21, 11.587], [6.183, 4.092, 11.582], [6.183, 12.218, 11.582], [1.744, 6.105, 11.462], [1.745, 14.243, 11.463], [4.121, 7.853, 11.461], [4.119, 15.998, 11.436], [4.12, 4.351, 11.436], [4.121, 12.493, 11.46], [5.929, 2.034, 11.404], [5.931, 10.174, 11.358], [8.139, 2.034, 9.743], [8.139, 10.174, 9.743], [4.013, 2.034, 9.701], [4.013, 10.174, 9.701], [6.409, 4.384, 9.592], [6.409, 12.524, 9.592], [6.409, 7.823, 9.592], [6.409, 15.962, 9.592], [1.866, 0.301, 9.585], [1.866, 8.44, 9.585], [1.866, 3.768, 9.586], [1.866, 11.907, 9.586], [4.247, 6.104, 9.549], [4.247, 14.244, 9.549], [0.141, 6.104, 9.475], [0.141, 14.243, 9.475], [2.399, 6.104, 7.832], [2.399, 14.243, 7.832], [4.136, 3.692, 7.738], [4.136, 11.832, 7.738], [4.136, 0.376, 7.739], [4.136, 8.515, 7.739], [6.572, 2.034, 7.79], [6.572, 10.174, 7.79], [2.1, 8.16, 7.498], [2.1, 0.021, 7.498], [2.1, 4.048, 7.498], [2.1, 12.187, 7.498], [6.171, 8.126, 7.513], [6.171, 16.265, 7.513], [6.171, 4.082, 7.513], [6.171, 12.221, 7.513], [5.749, 6.104, 7.35], [5.749, 14.243, 7.35], [0.062, 7.766, 7.348], [0.062, 15.906, 7.348], [0.062, 4.441, 7.348], [0.062, 12.58, 7.348], [1.788, 2.034, 7.154], [1.788, 10.174, 7.154], [4.154, 2.034, 5.717], [4.154, 10.173, 5.717], [7.92, 2.034, 5.688], [7.92, 10.174, 5.688], [2.281, 4.416, 5.5], [2.281, 12.555, 5.5], [2.281, 7.792, 5.5], [2.281, 15.931, 5.5], [6.045, 0.331, 5.519], [6.045, 8.47, 5.519], [6.045, 3.737, 5.519], [6.045, 11.876, 5.519], [0.37, 6.104, 5.574], [0.37, 14.243, 5.574], [4.061, 6.103, 5.59], [4.061, 14.243, 5.59], [12.255, 14.199, 17.972], [8.159, 14.353, 17.98], [12.308, 10.168, 17.944], [8.2, 22.259, 17.926], [4.219, 18.312, 18.041], [8.187, 26.429, 18.124], [12.271, 22.416, 17.979], [13.122, 15.931, 22.073], [9.633, 13.37, 22.013], [5.898, 11.395, 21.942], [11.752, 20.39, 22.192], [8.333, 18.326, 20.915], [10.641, 24.918, 21.892], [6.944, 22.995, 22.001], [10.488, 16.79, 25.769], [6.993, 14.464, 25.769], [11.653, 12.139, 25.769], [9.323, 21.441, 25.769], [5.828, 19.115, 25.769], [8.158, 26.092, 25.769], [12.819, 23.766, 25.769], [12.819, 15.627, 29.518], [9.323, 13.302, 29.518], [5.828, 10.976, 29.518], [11.653, 20.278, 29.518], [8.158, 17.953, 29.518], [10.488, 24.929, 29.518], [6.993, 22.604, 29.518]]}, "structure_relaxed_by_DFT": {"cell_angstrom": [[8.156, 0.0, 0.0], [0.0, 16.279, 0.0], [0.0, 0.0, 35.018]], "elements": ["O", "O", "O", "O", "O", "O", "O", "O", "Hf", "Hf", "Hf", "Hf", "Hf", "Hf", "Hf", "Hf", "O", "O", "O", "O", "O", "O", "O", "O", "Sr", "Sr", "Sr", "Sr", "O", "O", "O", "O", "O", "O", "O", "O", "Sr", "Sr", "Sr", "Sr", "O", "O", "O", "O", "O", "O", "O", "O", "Hf", "Hf", "Hf", "Hf", "Hf", "Hf", "Hf", "Hf", "O", "O", "O", "O", "O", "O", "O", "O", "Sr", "Sr", "Sr", "Sr", "O", "O", "O", "O", "O", "O", "O", "O", "Sr", "Sr", "Sr", "Sr", "O", "O", "O", "O", "O", "O", "O", "O", "Hf", "Hf", "Hf", "Hf", "Hf", "Hf", "Hf", "Hf", "O", "O", "O", "O", "O", "O", "O", "O", "Sr", "Sr", "Sr", "Sr", "O", "O", "O", "O", "O", "O", "O", "O", "Sr", "Sr", "Sr", "Sr", "K", "K", "K", "K", "K", "K", "K", "K", "K", "K", "K", "K", "K", "K", "K", "K", "K", "K", "K", "K", "K", "K", "K", "K", "K", "K", "K", "K"], "positions_angstrom": [[2.061, 6.09, 16.063], [2.05, 14.253, 16.076], [4.122, 4.007, 16.008], [4.116, 12.126, 15.935], [4.117, 0.057, 16.005], [4.121, 8.219, 15.932], [6.223, 2.034, 15.773], [6.314, 10.169, 15.978], [2.094, 8.093, 15.642], [2.107, 16.255, 15.611], [6.156, 8.148, 15.628], [6.15, 0.016, 15.617], [6.152, 4.055, 15.613], [6.154, 12.188, 15.631], [2.112, 4.085, 15.611], [2.091, 12.253, 15.636], [6.103, 6.109, 15.404], [6.102, 14.234, 15.43], [0.047, 8.072, 15.379], [0.045, 16.203, 15.379], [0.048, 4.142, 15.384], [0.043, 12.272, 15.377], [2.068, 2.031, 15.309], [2.022, 10.174, 15.419], [4.1, 2.032, 13.768], [4.047, 10.17, 13.808], [-0.016, 2.034, 13.819], [-0.012, 10.17, 13.811], [2.366, 4.41, 13.679], [2.338, 12.539, 13.682], [2.34, 7.814, 13.682], [2.363, 15.927, 13.68], [5.843, 0.217, 13.667], [5.883, 8.448, 13.673], [5.845, 3.844, 13.665], [5.878, 11.901, 13.675], [0.132, 6.102, 13.694], [0.128, 14.243, 13.692], [4.26, 6.12, 13.579], [4.266, 14.226, 13.585], [6.4, 6.111, 11.997], [6.399, 14.235, 11.997], [0.052, 3.773, 11.906], [0.053, 11.905, 11.896], [0.052, 0.294, 11.907], [0.053, 8.442, 11.893], [2.416, 2.033, 11.887], [2.419, 10.174, 11.891], [6.183, 8.136, 11.6], [6.182, 16.26, 11.599], [2.082, 8.135, 11.606], [2.085, 16.271, 11.603], [2.085, 4.074, 11.603], [2.082, 12.212, 11.606], [6.183, 4.086, 11.599], [6.182, 12.209, 11.6], [1.752, 6.103, 11.402], [1.75, 14.243, 11.399], [4.131, 7.844, 11.404], [4.129, 15.988, 11.386], [4.13, 4.358, 11.385], [4.13, 12.503, 11.404], [5.942, 2.033, 11.337], [5.946, 10.173, 11.291], [8.139, 2.034, 9.743], [8.139, 10.174, 9.743], [4.013, 2.034, 9.701], [4.013, 10.174, 9.701], [6.409, 4.384, 9.592], [6.409, 12.524, 9.592], [6.409, 7.823, 9.592], [6.409, 15.962, 9.592], [1.866, 0.301, 9.585], [1.866, 8.44, 9.585], [1.866, 3.768, 9.586], [1.866, 11.907, 9.586], [4.247, 6.104, 9.549], [4.247, 14.244, 9.549], [0.141, 6.104, 9.475], [0.141, 14.243, 9.475], [2.399, 6.104, 7.832], [2.399, 14.243, 7.832], [4.136, 3.692, 7.738], [4.136, 11.832, 7.738], [4.136, 0.376, 7.739], [4.136, 8.515, 7.739], [6.572, 2.034, 7.79], [6.572, 10.174, 7.79], [2.1, 8.16, 7.498], [2.1, 0.021, 7.498], [2.1, 4.048, 7.498], [2.1, 12.187, 7.498], [6.171, 8.126, 7.513], [6.171, 16.265, 7.513], [6.171, 4.082, 7.513], [6.171, 12.221, 7.513], [5.749, 6.104, 7.35], [5.749, 14.243, 7.35], [0.062, 7.766, 7.348], [0.062, 15.906, 7.348], [0.062, 4.441, 7.348], [0.062, 12.58, 7.348], [1.788, 2.034, 7.154], [1.788, 10.174, 7.154], [4.154, 2.034, 5.717], [4.154, 10.173, 5.717], [7.92, 2.034, 5.688], [7.92, 10.174, 5.688], [2.281, 4.416, 5.5], [2.281, 12.555, 5.5], [2.281, 7.792, 5.5], [2.281, 15.931, 5.5], [6.045, 0.331, 5.519], [6.045, 8.47, 5.519], [6.045, 3.737, 5.519], [6.045, 11.876, 5.519], [0.37, 6.104, 5.574], [0.37, 14.243, 5.574], [4.061, 6.103, 5.59], [4.061, 14.243, 5.59], [12.239, 14.212, 17.897], [8.238, 14.377, 17.986], [12.348, 10.173, 17.901], [8.318, 22.219, 18.01], [4.308, 18.31, 17.956], [8.101, 26.432, 18.143], [12.237, 22.406, 17.911], [13.154, 15.954, 21.981], [9.662, 13.405, 21.913], [5.918, 11.4, 21.888], [11.65, 20.374, 22.037], [8.314, 18.26, 20.562], [10.602, 24.99, 21.798], [6.878, 22.959, 21.885], [10.49, 16.801, 25.722], [6.994, 14.476, 25.722], [11.655, 12.15, 25.722], [9.324, 21.452, 25.722], [5.829, 19.127, 25.722], [8.159, 26.103, 25.722], [12.82, 23.778, 25.722], [12.82, 15.639, 29.47], [9.325, 13.313, 29.47], [5.829, 10.988, 29.47], [11.655, 20.29, 29.47], [8.159, 17.964, 29.47], [10.49, 24.941, 29.47], [6.994, 22.615, 29.47]]}, "work_of_adhesion_is_capped": "The calculated work to part is larger than the metal's own work of cohesion, so the work of adhesion is the latter. The work to part is the interface's, and a margin of under about 0.1 J/m² doesn't settle which would break first.", "notes_on_the_results": {"warnings": ["The first layer's atoms have moved sideways against one another by 1.6 Å in rms, so that layer has turned or rearranged under the rest of the film, and the results are for that structure. In PET-MAD this placing takes 0.59 J/m² to part, against a median of 0.58 for all 16."]}, "run_times": ["search of a film's placings with PET-MAD (148 atoms): 115 s on 16 vCPUs (Intel Xeon).", "r²SCAN+rVV10 relaxation of a slab, 5 runs (28 to 148 atoms): 21 to 974 s each on 16 vCPUs (AMD EPYC, Intel Xeon).", "r²SCAN+rVV10 levels of a slab (148 atoms): 242 s on 16 vCPUs (AMD EPYC)."]}